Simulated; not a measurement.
{"formula": "Ta2PdPt", "space_group": "Cmmm", "property": "relaxed structure and formation energy", "method": {"name": "r²SCAN", "program": "dft", "known_error": "On alloys and other crystals with few anions or none in our tests, it missed measured formation enthalpies by 0.05 eV per atom and volumes by 1.5% on average. Its competing phases and elements may have used any of our builds. Put on one zero, their energies agreed within 0.13 meV per atom in nine of ten, but about one magnetic run in fifty ended in another state."}, "notes": ["A learned potential took the relaxation's first steps, and DFT finished it. No distortion of lower symmetry was looked for, except any that an order of spins or orbitals brings, so the crystal may be unstable against one.", "The values with spin–orbit coupling rest on a further run, with no atom moved. All the others leave it out.", "The hull is built from a list of measured and predicted phases of these elements, in the same method. Most of those were relaxed by a learned potential and then loosely by DFT, which in a few left the potential's cell as it was.", "In our tests the cohesive energies of 22 transition metals missed by 0.4 eV per atom on average, and a compound carries its elements' errors in proportion.", "The states at the Fermi level are averaged over about 0.1 eV.", "The formation energy is relative to bcc Ta, fcc Pd (ferromagnetic in r²SCAN, unlike the real metal; the moments lower that metal by about 10 meV per Pd atom) and fcc Pt.", "Our list of phases has no other structure of this formula, so none was compared."], "structure": {"cell": {"a": 5.606, "b": 8.19, "c": 2.803}, "sites": [["Ta", "4e", 0.25, 0.25, 0], ["Pd", "2c", 0.5, 0, 0.5], ["Pt", "2d", 0, 0, 0.5]], "relaxed_in": "r²SCAN", "before_relaxation": {"source": "a calculated one from the Alexandria database", "space_group": "Cmmm", "cell": {"a": 5.657, "b": 8.232, "c": 2.821}, "sites": [["Ta", "4e", 0.25, 0.25, 0], ["Pd", "2c", 0.5, 0, 0.5], ["Pt", "2d", 0, 0, 0.5]]}}, "values": {"formation_energy_eV_per_atom": -0.492, "energy_above_hull_meV_per_atom": 59, "cohesive_energy_eV_per_atom": 6.92, "band_gap_eV": 0.0, "states_at_fermi_level_per_eV_per_atom": 0.63, "unenhanced_sommerfeld_coefficient_mJ_per_K2_per_mol_of_atoms": 1.49, "density_g_per_cm3": 17.12, "volume_Å3_per_atom": 16.09, "magnetic_order": "none", "formation_energy_with_spin_orbit_eV_per_atom": -0.491, "band_gap_with_spin_orbit_eV": 0.0, "states_at_fermi_level_with_spin_orbit_per_eV_per_atom": 0.63, "dimensions_of_bonding": 3, "is_polar": false, "nearest_neighbours_Å": {"Pd–Pt": 2.8, "Ta–Ta": 2.8}, "neighbours": {"Ta": "4 Ta at 2.80 Å, 4 Pt at 2.85 Å and 4 Pd at 2.85 Å [cuboctahedron]", "Pd": "2 Pt at 2.80 Å, 2 Pd at 2.80 Å and 8 Ta at 2.85 Å [cuboctahedron]", "Pt": "2 Pd at 2.80 Å, 2 Pt at 2.80 Å and 8 Ta at 2.85 Å [cuboctahedron]"}, "lowest_mixture_of_other_formulas": [{"formula": "TaPdPt", "space_group": "Ama2", "share_of_atoms": 0.45, "formation_energy_eV_per_atom": -0.664, "structure_is_by_analogy": true}, {"formula": "Ta3Pt", "space_group": "Pm-3n", "share_of_atoms": 0.4, "formation_energy_eV_per_atom": -0.46, "structure_is_by_analogy": true}, {"formula": "TaPd2", "space_group": "Immm", "share_of_atoms": 0.15, "formation_energy_eV_per_atom": -0.456, "structure_is_from": "the Materials Project"}], "energy_above_that_mixture_meV_per_atom": 59}, "notes_on_the_results": {"notes": ["No lower state came from starting with parallel or opposed spins."]}, "run_times": {"relaxation_and_ground_state": ["The learned potential PET-MAD, first guess at the structure, which DFT may not use (4 atoms): 14 s on 4 vCPUs (Intel Xeon).", "r²SCAN single point, 11 runs: from 6 s (4 atoms, 540 k-points, light settings) to 16 s (8 atoms, 270 k-points, spin-polarised, light settings) on 4 vCPUs (AMD EPYC), summing to 2.0 min.", "r²SCAN relaxation (4 atoms, 600 k-points, 4 steps): 8 s on 4 vCPUs (AMD EPYC).", "r²SCAN relaxation (4 atoms, 3,072 k-points, 5 steps): 14 s on 16 vCPUs (AMD EPYC).", "r²SCAN single point with band energies (4 atoms, 672 k-points, bands at 501 k-points): 13 s on 4 vCPUs (AMD EPYC).", "r²SCAN single point with density of states (4 atoms, 2,000 k-points): 24 s on 4 vCPUs (AMD EPYC).", "r²SCAN+SOC single point with density of states (4 atoms, 2,000 k-points): 14 s on 16 vCPUs (AMD EPYC).", "Together these used 19 vCPU-minutes."]}}